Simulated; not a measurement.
{"formula": "Cs2HgSb4S8", "space_group": "P-1", "property": "spin–orbit splittings at the band edges", "method": {"name": "r²SCAN with spin–orbit coupling", "program": "dft", "known_error": "In our tests on 11 semiconductors with no atom heavier than tellurium, r²SCAN's split-off energies were typically 5% under the measured ones (in Carrier and Wei, arXiv:cond-mat/0403409), while its gaps are usually too narrow, and its spin splittings have had only one test against measurement (Sakano et al., arXiv:1205.3005)."}, "notes": ["The bands, and so the gap, were made self-consistent with spin–orbit coupling, with no atom moved.", "The crystal has an inversion, which with time reversal keeps every level twofold, so no band's spins are split.", "Coordinates of k are in the reciprocal axes of the conventional cell.", "The remaining notes are on the crystal's structure and ground state.", "The gap in r²SCAN+rVV10 is typically 20 to 30% too narrow, by our tests."], "values": {"r²SCAN_gap_without_the_coupling_eV": 1.98, "r²SCAN_gap_with_the_coupling_eV": 1.95, "valence_top_at": "zone-boundary point k = (0, 0, 0.5)", "conduction_bottom_at": "zone-boundary point k = (0.5, −0.5, 0)", "valence_spin_splitting_meV": 0, "valence_spin_splitting_coefficient_α_eV_Å": 0, "conduction_spin_splitting_meV": 0, "conduction_spin_splitting_coefficient_α_eV_Å": 0}, "structure": {"cell": {"a": 7.397, "b": 10.677, "c": 11.761, "alpha": 99.04, "beta": 92.97, "gamma": 92.27}, "sites": [["Cs", "2i", 0.2286, 0.3979, 0.379], ["Cs", "2i", 0.245, 0.9758, 0.6168], ["Hg", "2i", 0.3093, 0.3398, 0.7213], ["Sb", "2i", 0.0966, 0.3271, 0.9943], ["Sb", "2i", 0.2085, 0.7567, 0.2803], ["Sb", "2i", 0.2904, 0.0387, 0.109], ["Sb", "2i", 0.3946, 0.67, 0.9442], ["S", "2i", 0.0117, 0.2565, 0.5808], ["S", "2i", 0.0321, 0.1765, 0.1305], ["S", "2i", 0.1749, 0.5396, 0.8054], ["S", "2i", 0.2437, 0.9921, 0.307], ["S", "2i", 0.2923, 0.1846, 0.883], ["S", "2i", 0.3468, 0.4651, 0.1075], ["S", "2i", 0.4569, 0.7228, 0.4146], ["S", "2i", 0.4734, 0.8067, 0.7981]], "relaxed_in": "r²SCAN+rVV10", "starting_structure": "a measured one from the Crystallography Open Database"}, "ground_state": {"method": "r²SCAN+rVV10", "program": "dft", "energy_above_hull_meV_per_atom": 5, "magnetic_order": "none"}, "notes_on_the_results": {"notes": ["Without the coupling, neither edge is a threefold level that lies clear of the other bands, so no split-off energy is given."]}, "run_times": {"this_property": ["r²SCAN single point, 2 runs (30 atoms): 9 s (12 k-points) and 29 s (48 k-points) on 16 vCPUs.", "r²SCAN single point with band energies, 2 runs (30 atoms, 12 k-points): 31 s (bands at 36 k-points) and 45 s (bands at 68 k-points) on 16 vCPUs (AMD EPYC).", "r²SCAN+SOC single point with band energies (30 atoms, 12 k-points, with a search for the band edges over many further k-points): 47 s on 16 vCPUs (AMD EPYC).", "Together these used 43 vCPU-minutes."]}}